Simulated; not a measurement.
{"formula": "Ti4GeTe8", "space_group": "R3m", "property": "relaxed structure and formation energy", "method": {"name": "r²SCAN+rVV10", "program": "dft"}, "notes": ["A learned potential took the relaxation's first steps, and DFT finished it. No distortion of lower symmetry was looked for, except any that an order of spins or orbitals brings, so the crystal may be unstable against one.", "The values with spin–orbit coupling rest on a further run, with no atom moved and the spins started along c. All the others leave it out.", "The hull is built from a list of measured and predicted phases of these elements, in the same method. Most of those were relaxed by a learned potential and then loosely by DFT, which in a few left the potential's cell as it was.", "In our tests the cohesive energies of 22 transition metals missed by 0.4 eV per atom on average, and a compound carries its elements' errors in proportion.", "The states at the Fermi level are averaged over about 0.1 eV.", "A label such as Ti1 counts that element's sites, in the structure's order.", "The formation energy is relative to ω-Ti (lower in r²SCAN+rVV10 than its usual form), diamond Ge and trigonal Te.", "Our list of phases has no other structure of this formula, so none was compared.", "r²SCAN+rVV10 can give a metal moments that are too large, or that the real one lacks, and can choose the wrong order."], "caution": "Some of these results are doubtful; see the notes after them.", "structure": {"cell": {"a": 7.95, "c": 19.599}, "sites": [["Ti", "3a", 0, 0, 0], ["Ti", "9b", 0.1382, 0.8618, 0.8485], ["Ge", "3a", 0, 0, 0.3808], ["Te", "3a", 0, 0, 0.2438], ["Te", "3a", 0, 0, 0.7513], ["Te", "9b", 0.1537, 0.8463, 0.0998], ["Te", "9b", 0.1612, 0.8388, 0.5983]], "relaxed_in": "r²SCAN+rVV10", "before_relaxation": {"source": "a calculated one from the Open Quantum Materials Database", "space_group": "F-43m", "cell": {"a": 11.294}, "sites": [["Ti", "16e", 0.3954, 0.3954, 0.3954], ["Ge", "4a", 0, 0, 0], ["Te", "16e", 0.1389, 0.1389, 0.1389], ["Te", "16e", 0.6322, 0.6322, 0.6322]]}}, "values": {"formation_energy_eV_per_atom": -0.697, "energy_above_hull_meV_per_atom": 69, "cohesive_energy_eV_per_atom": 4.06, "band_gap_eV": 0.0, "states_at_fermi_level_per_eV_per_atom": 0.39, "unenhanced_sommerfeld_coefficient_mJ_per_K2_per_mol_of_atoms": 0.91, "density_g_per_cm3": 5.97, "volume_Å3_per_atom": 27.51, "magnetic_order": "antiferromagnetic", "kind_of_order_is_decided_in_this_method": true, "net_moment_μB_per_formula_unit": 0.0, "formation_energy_with_spin_orbit_eV_per_atom": -0.691, "band_gap_with_spin_orbit_eV": 0.0, "states_at_fermi_level_with_spin_orbit_per_eV_per_atom": 0.38, "dimensions_of_bonding": 3, "is_polar": true, "nearest_neighbours_Å": {"Ge–Te": 2.68, "Ti–Te": 2.69}, "neighbours": {"Ti1": "6 Te (3 at 2.72 and 3 at 2.88 Å) [TiTe₆ octahedron, angles 79 to 98°]", "Ti2": "6 Te at 2.69 to 2.95 Å and 2 Ti at 3.30 Å [TiTe₆ octahedron, angles 74 to 104°]", "Ge": "4 Te (3 at 2.68 and 1 at 2.69 Å) [GeTe₄ tetrahedron, angles 106 to 113°]", "Te1 and Te3": "1 Ge at 2.68 to 2.69 Å and 3 Ti at 2.88 to 2.95 Å", "Te2": "3 Ti at 2.69 Å", "Te4": "3 Ti at 2.72 Å"}, "lowest_mixture_of_other_formulas": [{"formula": "TiTe2", "space_group": "P-3m1", "share_of_atoms": 0.923, "formation_energy_eV_per_atom": -0.83, "structure_is_from": "the Materials Project"}, {"formula": "Ge", "share_of_atoms": 0.077}], "energy_above_that_mixture_meV_per_atom": 69}, "notes_on_the_results": {"notes": ["The crystal's relaxation began in space group F-43m with 13 atoms in the primitive cell, and didn't keep that symmetry.", "Through its 6 Te, each Ti shares edges with 6 Ti, and corners with 3 Ge. Through its 4 Te, Ge shares corners with 12 Ti.", "The pattern of the opposed spins is in doubt, since the order that was lowest in rougher runs seems to lack a change of structure by which the ground state gained."], "on_the_method": {"known_error": "On compounds with a large volume per atom in our tests, it missed measured formation enthalpies by 0.06 eV per atom and volumes by 1.7% on average. Its competing phases and elements may have used any of our builds. Put on one zero, their energies agreed within 0.13 meV per atom in nine of ten, but about one magnetic run in fifty ended in another state."}}, "run_times": {"relaxation_and_ground_state": ["The learned potential PET-MAD, first guess at the structure, which DFT may not use (13 atoms): 16 s on 4 vCPUs (AMD EPYC).", "r²SCAN+rVV10 single point, 4 runs (13 atoms): from 24 s (3×3×3 k-mesh, spin-polarised) to 44 s (128 k-points, spin-polarised, light settings) on 4 vCPUs (Intel Xeon), summing to 2.2 min.", "r²SCAN+rVV10 single point, 13 runs (spin-polarised): from 10 s (13 atoms, 5×5×5 k-mesh, light settings) to 82 s (26 atoms, 256 k-points) on 16 vCPUs (AMD EPYC), summing to 6.3 min.", "r²SCAN+rVV10 relaxation, 3 runs (spin-polarised): from 17 s (13 atoms, 5×5×5 k-mesh, 5 steps) to 96 s (26 atoms, 64 k-points, 11 steps) on 16 vCPUs (AMD EPYC), summing to 2.2 min.", "r²SCAN+rVV10 single point, 3 runs (spin-polarised, light settings): from 41 s to 3.0 min (both of those: 26 atoms, 64 k-points) on 16 vCPUs (AMD EPYC), summing to 4.5 min.", "r²SCAN+rVV10 single point with band energies (26 atoms, 256 k-points, bands at 56 k-points, spin-polarised): 2.0 min on 16 vCPUs (AMD EPYC).", "r²SCAN+rVV10 single point with density of states (26 atoms, 32 k-points, 256-point k-mesh for the density of states, spin-polarised): 41 s on 16 vCPUs (AMD EPYC).", "r²SCAN+rVV10+SOC single point with density of states (26 atoms, 32 k-points, 256-point k-mesh for the density of states): 1.8 min on 16 vCPUs (AMD EPYC).", "Together these used 4.8 vCPU-hours."]}}